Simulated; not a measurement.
{"formula": "Rb6I2BrCl2", "space_group": "C2/m", "property": "plasma frequency and Fermi velocity", "method": {"name": "r²SCAN+rVV10", "program": "The DFT code and BoltzTraP2 26.3.1", "known_error": "In our tests on 28 metals, its plasma frequencies missed the measured ones by 13% in the median and were mostly too high, most of all in the magnets Fe and FeSn, at 1.7 and 2.6 times the measured."}, "notes": ["BoltzTraP2 interpolated the bands from 366 irreducible k-points. The sums over the Fermi surface are at 300 K, without spin–orbit coupling. The plasma frequency is Drude's, unscreened. All electrons are taken to have one mean free path λ, which isn't calculated. Correlations that make electrons heavier are left out.", "These are the figures of the magnetic order that is given, and can change much with that order.", "The remaining notes are on the crystal's structure and ground state.", "Without a U, r²SCAN+rVV10 can turn an insulating oxide or halide with moments into a metal.", "r²SCAN+rVV10 can give a metal moments that are too large, or that the real one lacks, and can choose the wrong order."], "caution": "Some of these results are doubtful; see the notes after them.", "structure": {"cell": {"a": 8.479, "b": 14.717, "c": 8.489, "beta": 108.88}, "sites": [["Rb", "4i", 0.277, 0, 0.269], ["Rb", "8j", 0.2489, 0.1675, 0.7265], ["I", "4g", 0, 0.1636, 0], ["Br", "2c", 0, 0, 0.5], ["Cl", "4h", 0, 0.331, 0.5]], "relaxed_in": "r²SCAN+rVV10", "starting_structure": "a calculated one from the Alexandria database"}, "values": {"plasma_frequency_eV": 0.21, "rms_fermi_velocity_1e5_m_per_s": 1.45, "resistivity_times_mean_free_path_1e-16_ohm_m2": null, "lowest_plasma_frequency_eV": 0.21, "highest_plasma_frequency_eV": 0.22, "resistivity_times_mean_free_path_along_best_axis_1e-16_ohm_m2": null, "resistivity_times_mean_free_path_along_worst_axis_1e-16_ohm_m2": null, "spin_polarisation_of_current_percent": -73}, "ground_state": {"method": "r²SCAN+rVV10", "program": "dft", "energy_above_hull_meV_per_atom": 45, "magnetic_order": "ferromagnetic"}, "notes_on_the_results": {"notes": ["The plasma frequency is 0.22 eV at 9° from a and 0.21 across that direction, with a root mean square of 0.21.", "The resistivity times λ is 1900 × 10⁻¹⁶ Ω m² at 8° from [10−1], 2100 along b and 2200 at 8° from [101], with a harmonic mean of 2100. A product of over 999 isn't given as a value, since it is only rough, and the k-mesh's noise can make it far too low.", "The mean plasma frequency is 0.08 eV for the majority spin and 0.20 eV for the minority spin, which add in squares. In these sums the two spins have 0.02 and 0.01 states per eV and atom, with root-mean-square velocities of 0.66 and 2.33 × 10⁵ m/s. With one relaxation time, the current's spin polarisation is 73%, in favour of the minority spin.", "In this method it has few carriers, whose number rests on a slight overlap of the bands, so these figures are only rough."]}, "run_times": {"this_property": ["r²SCAN+rVV10 single point with band energies, 5 runs (11 atoms, 192 k-points, spin-polarised): from 37 s (bands at 55 k-points) to 1.9 min (bands at 320 k-points) on 16 vCPUs (Intel Xeon), summing to 7.2 min.", "BoltzTraP2, band interpolation and Boltzmann transport, 3 runs (11 atoms, 2 bands): from 2 s (366 irreducible k-points) to 4 s (150 irreducible k-points) on 4 vCPUs (Intel Xeon), summing to 9 s.", "Together these used 1.9 vCPU-hours."]}}